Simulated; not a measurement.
{"material": "amorphous SiO₂/largely crystalline HfO₂ with an oxide layer of 75% Pr and 25% Zr", "family": "dipole layers between amorphous silica and largely crystalline hafnia", "design": {"dopant": "Zr", "codopant": "Pr", "share": 75}, "added_cations_1e14_per_cm2": {"Pr": 5.44, "Zr": 1.81}, "method": "Learned potentials made this structure. NEP89 quenched the two films, and PET-MAD relaxed them, and then, with every mass set to 25 u, melted the middle of the stack at 5000 K, held it at 3200 K for 4.5 ps, cooled it to 1400 K in 9 ps and then to 100 K, and relaxed it. r²SCAN in our DFT code at 500 eV (PAW, Γ point, dipole correction) then relaxed it for up to 12 steps, towards 0.12 eV/Å. Atoms tagged 0 stayed where the potentials put them, and those tagged 2 moved as one body. The undoped stacks' and crystalline oxides' values were calculated beforehand in our DFT code, with the same PAW files. A threshold shift is the vacuum step of a blank, which is the same stack with a layer of HfO₂, less this stack's. The learned potential is poor for open 4f shells, so it melted La in place of Pr, and only the DFT relaxation tells the two apart. There Pr is trivalent, with its 4f electrons held in the core, so their levels are left out of the gap.", "check_against_measurements": "This method missed its check: for six elements, differences between mean shifts were 0.32 V off, where 0.25 was allowed and predicting no change gives 0.44. That supports a large change's direction, and not its size. The other quantities are unchecked. No measured shift was compared for Pr. No measured shift was compared for Zr.", "limits": "There is no silicon channel, gate metal or fixed charge, and the layer was put at the interface by hand. The potentials have no explicit long-range electrostatics. PET-MAD's energies favour large dipoles more than r²SCAN's do, so it probably exaggerates differences between layers. The slab's free faces can set its gap. The melt's height is fixed by an assumed volume for each oxide, which the added thickness mostly repeats.", "note": "This is one small glass. Its step scatters from glass to glass by 0.6 to 1.2 V, depending on the layer, so only the mean of many is a prediction. A state's shares are as our DFT code divides it among the atoms, and another division would give other shares.", "caution": "Some of these results are doubtful; see the notes after them.", "zero_of_the_shifts": "The blank only adds HfO₂ to HfO₂, which should shift nothing, yet its vacuum step lies 0.26 ± 0.05 V from that of the stack with no layer, for an unknown cause. So the zero of these shifts is unsure by about that much, and those from the blank were mostly more negative than the measured ones.", "threshold_shift_of_all_cells_V": {"mean": -0.411, "standard_error": 0.062, "cells": 128, "mean_from_the_stack_with_no_layer": -0.146}, "r2SCAN": {"vacuum_step_hafnia_less_silica_eV": -0.438, "slab_gap_eV": 4.097, "highest_filled_state_shares": {"O": 0.94, "Si": 0.0, "Hf": 0.02, "Pr": 0.04, "Zr": 0.0}, "lowest_empty_state_shares": {"O": 0.64, "Si": 0.18, "Hf": 0.07, "Pr": 0.06, "Zr": 0.05}, "threshold_shift_V": -1.024, "largest_force_left_eV_per_angstrom": 0.927, "dopants": {"Pr": {"effective_coordination_number": 6.24, "oxygen_bond_angstrom": 2.452, "share_of_its_oxygens_on_Si": 0.5, "share_of_its_oxygens_on_Hf": 0.64}, "Zr": {"effective_coordination_number": 5.09, "oxygen_bond_angstrom": 2.069, "share_of_its_oxygens_on_Si": 0.36, "share_of_its_oxygens_on_Hf": 0.73}}, "Si_O_Si_bridges": 39, "oxygens_on_one_Si": 18, "O_O_bonds": 0}, "structure_from_the_learned_potentials": {"cell_angstrom": [10.5, 10.5, 30.0], "elements": "O Si O O O O O O O O O O O Si Si Si O O Si Si O O O O Si Si O Si Si O Si O Si O O O O Si O Si Si O O O Si O O O O O Si O O O O O O O Si O Si O Si O O Si Si Si Si O O O Hf O O Hf Hf O O O O O O O O O O O O Hf O O O Hf O Hf O O O O O O Hf O Hf O O Hf Hf Hf O O Hf O O O Hf Hf O O O O Hf O Hf Hf O Hf O Hf O Hf O O Hf Hf O O O Hf O O O Hf O O Pr Pr O O O O Pr O O O O Pr Zr Pr O O O Pr Zr", "tags": "011001110001000011001101111100011001001110000010100101100001111000110011111211222221112122211112112122211122112122221122112121221122211222111212111111111111111111111", "positions_angstrom": [[9.02, 7.674, 6.364], [0.857, 4.806, 14.39], [3.091, 7.31, 11.145], [6.569, 7.898, 8.974], [5.704, 0.952, 8.016], [6.99, 10.143, 10.448], [7.717, 6.444, 12.548], [2.899, 1.418, 10.219], [7.184, 9.766, 6.426], [5.627, 4.313, 5.798], [6.888, 3.154, 7.683], [10.324, 5.192, 15.589], [9.786, 10.264, 6.324], [10.114, 6.482, 6.702], [3.222, 9.884, 6.644], [6.782, 3.162, 6.055], [5.141, 9.379, 18.369], [1.803, 5.126, 10.655], [4.653, 4.762, 7.064], [9.652, 3.538, 6.339], [5.762, 6.093, 10.721], [0.544, 7.327, 10.59], [3.261, 10.345, 8.196], [5.79, 2.699, 10.058], [6.338, 5.664, 12.195], [1.972, 6.687, 10.195], [1.27, 9.849, 10.334], [5.162, 10.342, 17.093], [9.175, 4.836, 8.961], [6.327, 1.685, 5.564], [5.993, 0.391, 6.492], [7.196, 9.422, 12.969], [5.968, 6.288, 17.231], [0.166, 2.249, 6.197], [3.303, 5.57, 6.639], [8.808, 0.825, 12.186], [5.41, 5.811, 8.03], [2.508, 6.942, 7.056], [0.027, 8.967, 12.586], [5.633, 2.763, 11.667], [7.717, 8.933, 9.664], [2.224, 7.022, 8.649], [3.272, 8.268, 6.564], [9.987, 6.098, 8.294], [8.67, 9.215, 6.855], [1.891, 0.118, 6.023], [4.344, 1.057, 20.051], [4.352, 3.371, 7.9], [6.154, 1.347, 12.26], [10.084, 5.055, 5.892], [0.534, 0.724, 6.726], [9.808, 4.361, 10.381], [1.067, 7.062, 6.345], [2.539, 1.105, 12.986], [6.451, 4.043, 12.214], [8.748, 9.251, 8.476], [8.274, 3.358, 5.483], [9.363, 3.619, 7.922], [5.638, 2.512, 8.489], [4.033, 2.967, 12.007], [0.147, 8.838, 10.958], [5.236, 6.18, 13.27], [0.583, 4.306, 11.374], [4.597, 10.316, 5.924], [0.81, 0.624, 8.356], [6.348, 6.304, 9.23], [2.694, 2.055, 11.715], [7.343, 0.26, 11.958], [2.168, 0.381, 9.246], [7.698, 5.417, 9.225], [5.972, 3.269, 18.994], [1.235, 2.821, 11.603], [6.21, 3.186, 16.79], [9.045, 8.767, 18.392], [7.053, 8.724, 20.905], [1.945, 0.827, 24.084], [8.696, 8.093, 13.059], [9.153, 3.957, 18.812], [3.694, 7.226, 24.516], [3.694, 10.033, 24.457], [7.193, 10.035, 24.464], [7.196, 1.976, 24.515], [3.695, 4.784, 24.462], [0.217, 9.064, 20.753], [9.694, 1.695, 15.404], [0.114, 3.689, 20.974], [8.935, 4.83, 22.508], [3.769, 8.489, 13.846], [8.943, 7.552, 22.701], [8.944, 0.83, 24.087], [5.443, 10.078, 22.503], [2.429, 1.582, 17.06], [1.485, 3.342, 14.761], [5.31, 9.867, 20.299], [6.436, 10.165, 16.103], [1.945, 6.078, 24.089], [0.362, 6.239, 20.143], [7.38, 3.571, 20.94], [8.934, 10.079, 22.503], [2.081, 7.684, 17.855], [7.192, 4.786, 24.47], [5.444, 4.83, 22.508], [5.446, 0.829, 24.088], [7.106, 0.422, 19.66], [1.806, 4.547, 20.272], [3.811, 3.858, 20.568], [3.694, 1.974, 24.514], [0.195, 3.415, 22.989], [1.915, 10.059, 17.061], [9.176, 5.14, 20.444], [1.942, 4.826, 22.506], [1.807, 4.606, 18.187], [3.696, 8.664, 22.986], [1.945, 2.299, 22.697], [5.445, 7.551, 22.703], [1.942, 10.075, 22.502], [3.225, 5.969, 17.816], [5.813, 4.833, 20.312], [0.192, 10.034, 24.454], [0.195, 7.226, 24.514], [2.134, 9.874, 19.12], [6.99, 5.075, 16.824], [0.195, 8.663, 22.985], [3.68, 8.664, 20.859], [7.195, 3.42, 22.992], [0.915, 0.715, 19.954], [7.196, 7.228, 24.517], [3.695, 3.415, 22.988], [7.422, 6.0, 20.074], [8.677, 9.589, 20.177], [0.196, 1.975, 24.514], [8.943, 6.08, 24.092], [5.447, 2.302, 22.703], [5.203, 6.008, 18.66], [1.92, 7.994, 19.946], [5.446, 6.079, 24.093], [8.945, 2.303, 22.701], [0.193, 4.784, 24.46], [4.627, 6.57, 16.316], [7.897, 2.275, 19.414], [1.855, 2.421, 19.615], [1.944, 7.549, 22.699], [0.249, 0.655, 18.035], [7.194, 8.668, 22.989], [3.829, 9.971, 16.189], [5.052, 1.439, 17.367], [0.27, 2.978, 17.033], [5.743, 8.321, 14.884], [8.93, 8.564, 10.781], [6.921, 7.546, 16.984], [7.851, 2.078, 17.414], [2.97, 6.24, 19.843], [9.077, 6.753, 16.966], [0.153, 4.792, 12.866], [4.205, 3.91, 17.197], [9.454, 1.06, 20.189], [2.046, 5.901, 14.227], [8.821, 10.406, 16.579], [3.79, 2.45, 18.784], [3.612, 2.1, 15.065], [5.672, 2.813, 14.985], [8.694, 8.064, 14.989], [0.611, 9.857, 15.644], [0.193, 0.929, 13.608], [3.343, 6.866, 13.068]]}, "structure_after_r2SCAN": {"cell_angstrom": [10.5, 10.5, 30.0], "elements": "O Si O O O O O O O O O O O Si Si Si O O Si Si O O O O Si Si O Si Si O Si O Si O O O O Si O Si Si O O O Si O O O O O Si O O O O O O O Si O Si O Si O O Si Si Si Si O O O Hf O O Hf Hf O O O O O O O O O O O O Hf O O O Hf O Hf O O O O O O Hf O Hf O O Hf Hf Hf O O Hf O O O Hf Hf O O O O Hf O Hf Hf O Hf O Hf O Hf O O Hf Hf O O O Hf O O O Hf O O Pr Pr O O O O Pr O O O O Pr Zr Pr O O O Pr Zr", "tags": "011001110001000011001101111100011001001110000010100101100001111000110011111211222221112122211112112122211122112122221122112121221122211222111212111111111111111111111", "positions_angstrom": [[9.02, 7.674, 6.364], [0.603, 4.938, 14.353], [3.007, 6.821, 11.347], [6.569, 7.898, 8.974], [5.704, 0.952, 8.016], [6.925, 10.136, 10.341], [7.728, 6.481, 12.43], [2.839, 1.532, 10.125], [7.184, 9.766, 6.426], [5.627, 4.313, 5.798], [6.888, 3.154, 7.683], [9.855, 5.234, 15.309], [9.786, 10.264, 6.324], [10.114, 6.482, 6.702], [3.222, 9.884, 6.644], [6.782, 3.162, 6.055], [4.834, 9.592, 17.912], [1.644, 4.978, 10.211], [4.653, 4.762, 7.064], [9.652, 3.538, 6.339], [5.715, 6.122, 10.689], [0.588, 7.324, 10.577], [3.261, 10.345, 8.196], [5.772, 2.739, 10.052], [6.31, 5.727, 12.158], [1.97, 6.571, 10.176], [1.316, 9.843, 10.319], [4.918, 10.559, 16.652], [9.175, 4.836, 8.961], [6.327, 1.685, 5.564], [5.993, 0.391, 6.492], [7.251, 9.524, 12.844], [5.445, 6.44, 16.539], [0.166, 2.249, 6.197], [3.303, 5.57, 6.639], [8.789, 0.924, 11.835], [5.41, 5.811, 8.03], [2.508, 6.942, 7.056], [-0.006, 9.036, 12.523], [5.592, 2.822, 11.672], [7.708, 8.92, 9.639], [2.224, 7.022, 8.649], [3.272, 8.268, 6.564], [9.987, 6.098, 8.294], [8.67, 9.215, 6.855], [1.891, 0.118, 6.023], [3.918, 1.308, 19.557], [4.352, 3.371, 7.9], [6.121, 1.368, 12.173], [10.084, 5.055, 5.892], [0.534, 0.724, 6.726], [9.685, 4.348, 10.427], [1.067, 7.062, 6.345], [2.476, 1.13, 12.837], [6.418, 4.107, 12.186], [8.748, 9.251, 8.476], [8.274, 3.358, 5.483], [9.363, 3.619, 7.922], [5.638, 2.512, 8.489], [3.969, 3.052, 11.935], [0.173, 8.827, 10.919], [5.29, 6.334, 13.26], [0.562, 4.382, 11.267], [4.597, 10.316, 5.924], [0.81, 0.624, 8.356], [6.348, 6.304, 9.23], [2.642, 2.138, 11.625], [7.33, 0.336, 11.784], [2.168, 0.381, 9.246], [7.698, 5.417, 9.225], [5.593, 3.543, 18.464], [1.163, 2.899, 11.605], [5.947, 3.305, 16.284], [8.56, 8.927, 18.003], [6.654, 8.987, 20.391], [1.517, 1.14, 23.552], [8.709, 8.104, 12.984], [8.752, 4.324, 18.248], [3.266, 7.539, 23.984], [3.266, 10.346, 23.925], [6.764, 10.348, 23.932], [6.767, 2.289, 23.983], [3.266, 5.096, 23.93], [-0.181, 9.342, 20.245], [9.339, 1.797, 14.986], [-0.335, 4.003, 20.432], [8.506, 5.143, 21.976], [3.401, 8.491, 13.499], [8.515, 7.864, 22.168], [8.515, 1.142, 23.555], [5.014, 10.391, 21.971], [2.14, 1.695, 16.762], [1.108, 3.396, 14.53], [4.901, 10.134, 19.821], [6.224, 10.411, 15.715], [1.516, 6.391, 23.557], [-0.097, 6.538, 19.544], [6.975, 3.942, 20.407], [8.505, 10.392, 21.97], [1.691, 7.993, 17.268], [6.764, 5.099, 23.938], [5.015, 5.143, 21.975], [5.017, 1.141, 23.556], [6.69, 0.755, 19.299], [1.389, 4.788, 19.696], [3.4, 4.148, 20.009], [3.266, 2.287, 23.982], [-0.233, 3.727, 22.456], [1.67, 10.162, 16.632], [8.75, 5.449, 19.937], [1.514, 5.138, 21.974], [1.381, 4.753, 17.613], [3.268, 8.976, 22.454], [1.517, 2.612, 22.165], [5.016, 7.864, 22.171], [1.513, 10.387, 21.969], [2.653, 6.176, 17.059], [5.377, 5.13, 19.676], [-0.236, 10.346, 23.922], [-0.233, 7.539, 23.982], [1.85, 10.076, 18.699], [6.527, 5.255, 16.234], [-0.233, 8.976, 22.452], [3.303, 8.863, 20.356], [6.766, 3.732, 22.459], [0.591, 0.888, 19.508], [6.768, 7.54, 23.985], [3.267, 3.728, 22.456], [7.021, 6.258, 19.274], [8.272, 9.892, 19.706], [-0.232, 2.287, 23.981], [8.515, 6.393, 23.56], [5.018, 2.614, 22.17], [4.652, 6.18, 17.948], [1.54, 8.208, 19.437], [5.017, 6.392, 23.56], [8.516, 2.616, 22.168], [-0.235, 5.097, 23.928], [4.147, 6.732, 15.576], [7.531, 2.546, 18.978], [1.421, 2.655, 19.139], [1.516, 7.861, 22.167], [-0.07, 0.677, 17.58], [6.766, 8.981, 22.456], [3.621, 10.19, 15.695], [4.775, 1.638, 16.958], [-0.196, 3.025, 16.694], [5.482, 8.705, 14.382], [8.936, 8.555, 10.729], [6.391, 7.716, 16.354], [7.605, 2.273, 17.006], [2.491, 6.464, 19.176], [8.497, 6.738, 16.829], [0.401, 5.187, 12.688], [3.842, 3.997, 16.556], [9.123, 1.37, 19.626], [1.825, 5.952, 14.749], [8.594, 10.46, 16.15], [3.389, 2.692, 18.274], [3.282, 2.31, 14.817], [5.443, 2.844, 14.515], [8.607, 8.161, 14.881], [0.43, 10.057, 15.169], [0.075, 1.076, 13.318], [3.253, 6.662, 13.331]]}, "notes_on_the_results": {"known_limit": "Where our DFT code holds a lanthanide's 4f shell in the core, it uses pslibrary's PAW files with an added f projector. That projector was set by agreement with VASP, so a repeat in VASP isn't wholly independent. "}, "run_times": ["melt and quench of 2 cells with the learned potential PET-MAD, 64 runs (165 atoms): 2,134 to 5,197 s each on 4 vCPUs (AMD EPYC, Intel Xeon).", "r²SCAN relaxation in our DFT code, 128 runs (165 atoms): 143 to 984 s each on 16 vCPUs (AMD EPYC, Intel Xeon).", "HSE06 single point in our DFT code, 4 runs (165 atoms): 661 to 1,002 s each on 16 vCPUs (AMD EPYC, Intel Xeon)."]}